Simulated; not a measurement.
{"formula": "RbLi6NpO6", "space_group": "R-3m", "property": "orbital make-up of the electronic states", "method": {"name": "r²SCAN+U (U = 1 eV on Np), with Löwdin's projections of the states", "program": "dft", "known_error": "We haven't tested it with a U on an f shell, and without a U another choice of orbitals often changes a share by 10 to 60% of itself, and typically moves a centre by 0.1 eV, or by 0.3 for an early metal's d and 0.7 for a metal's p."}, "notes": ["The DFT code projects the states on free atoms' orbitals, made orthogonal by Löwdin's method, and our own script averages over energy, so counts and shares are approximate.", "A shell's centre is the mean energy of the middle 80% of its filled states, over all its element's atoms, and its marks are the means around their 10% and 90% points. Its count includes its share of the bonds, so a formally empty shell has one too.", "What a shell has below the lowest energy that is counted, as in the 2s bands of N, O and F, is left out, so its count can be short.", "Energies are from the valence-band top, and states are counted down to −12 eV, or −17 for Rb 4p. A shell may have gaps between its marks, so its centre is a mean and needn't be a level. Weight in a distant band can pull a mark far out, and the centre too.", "The U lowers the filled states of the shell that it acts on and raises the empty ones, so these figures depend on its size.", "In reality the 5f states of Np are much changed by spin–orbit coupling and by correlation, which are left out, so their figures are only a rough guide.", "The shares of the highest filled and the lowest empty state are means over any states that are degenerate with them. Those within 0.3 eV can differ, since a flatter band nearby can outweigh that state.", "The rest of the states lies in shells that aren't named, such as most elements' outer s, or in no orbital, as between the atoms. Most metals' empty p shells aren't projected on, so their neighbours' counts and shares take in part of that weight.", "The d shell of Np is wide enough to take in part of the neighbours' states, so its weight in the filled states can be too high.", "These states are calculated without spin–orbit coupling, which would split Rb 4p.", "The remaining notes are on the crystal's structure and ground state.", "The ground state's moments on neptunium are the spins alone, without the orbital moments that spin–orbit coupling brings. The real moments on neptunium, and their order, may be quite different, or they may vanish.", "With spin–orbit coupling a gap in r²SCAN+U is usually too narrow, so it needn't be nearer the real one than the gap without.", "r²SCAN+U can choose the wrong magnetic order, or give one to a crystal that really has none."], "caution": "The crystal's structure or ground state is in some doubt; see the notes after the results.", "values": {"filled_shells": {"Rb 4p": {"electrons_per_atom": 5.9, "centre_eV": -11.33, "lower_mark_eV": -11.4, "upper_mark_eV": -11.3}, "Np 6d": {"electrons_per_atom": 1.7, "centre_eV": -3.99, "lower_mark_eV": -4.5, "upper_mark_eV": -3.2}, "Np 5f": {"electrons_per_atom": 3.6, "centre_eV": -1.67, "lower_mark_eV": -3.3, "upper_mark_eV": -0.1}, "O 2p": {"electrons_per_atom": 5.1, "centre_eV": -2.93, "lower_mark_eV": -4.2, "upper_mark_eV": -1.8}}, "shares_within_0.3_eV_of_the_valence_band_top_percent": {"Np 5f": 76, "O 2p": 22, "the rest": 2}, "shares_within_0.3_eV_of_the_conduction_band_bottom_percent": {"Np 5f": 83, "O 2p": 14, "the rest": 3}, "shares_of_the_highest_filled_state_percent": {"Np 5f": 71, "O 2p": 27, "the rest": 1}, "shares_of_the_lowest_empty_state_percent": {"Np 5f": 77, "O 2p": 15, "the rest": 8}, "other_spins_edge_below_the_valence_band_top_eV": 1.31, "other_spins_edge_above_the_conduction_band_bottom_eV": 0.62, "top_and_bottom_have_opposite_spins": false}, "structure": {"cell": {"a": 8.516, "c": 7.397}, "sites": [["Rb", "3a", 0, 0, 0], ["Li", "18g", 0.3477, 0, 0.5], ["Np", "3b", 0, 0, 0.5], ["O", "18h", 0.1259, 0.8741, 0.6509]], "relaxed_in": "r²SCAN+U (U = 1 eV on Np)", "starting_structure": "a guess, made by putting other elements into another crystal's structure, and relaxing or resizing it with learned potentials"}, "ground_state": {"method": "r²SCAN+U", "program": "dft", "energy_above_hull_meV_per_atom": 0, "magnetic_order": "ferromagnetic", "kind_of_order_is_decided_in_this_method": false}, "notes_on_the_results": {"notes": ["The highest energy at which Rb 4p holds most of the states is −11.23 eV, and the next band begins 6.50 eV above that.", "The remaining notes are on the crystal's structure and ground state.", "The magnetic order is undecided, since the lowest states are too close to rank with confidence.", "The gap depends on the order: in r²SCAN+U and on the same k-points, another state, with opposed spins and no net moment, has a gap that is 0.11 eV wider.", "An order of the f orbitals strains the crystal by up to 0.4% and shifts atoms by up to 0.01 Å, which is averaged out in the structure that is given.", "The electrons with a U may settle in several states, and this is the lowest that a search found in this cell."]}, "run_times": {"this_property": ["r²SCAN+U single point with density of states (14 atoms, 5×5×5 k-mesh, 11×11×11 k-mesh for the density of states, spin-polarised): 92 s on 16 vCPUs (Intel Xeon)."]}}